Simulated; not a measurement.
{"formula": "Sn(PF6)F", "space_group": "P1", "property": "point defect", "of": {"defect": "interstitial F"}, "method": {"name": "HSE06 supercell at one k-point, with the atoms held where r²SCAN+rVV10 left them after a search in PBEsol, and corrected for its size", "program": "VASP 6.6.1, with our DFT code for the band gap and the permittivities, and pydefect 0.10.1 for the correction"}, "notes": ["Charges from +1 to −1 were calculated, in a supercell of 90 atoms whose images lie 10.4 Å apart. There, at one mean-value k-point, away from Γ, VASP relaxed nine defect structures with PBEsol, and then, with r²SCAN+rVV10, the best at each charge that the defect held. A relaxation stops, often at its first step in the second functional, once it is predicted to gain under 4 meV more in the first or 8 meV in the second, and that gain is counted. One that runs out of steps may have up to 50 meV left. The size correction (after Kumagai and Oba) uses a static permittivity of 10.9 to 17.9 by axis.", "Only its likeliest places were calculated, so a lower one may have been missed. Only the nearest neighbours are listed, so longer bonds may be left out.", "The remaining notes are on the crystal's structure and ground state.", "The gap of a halide in r²SCAN+rVV10 is typically 25 to 35% too narrow, by our tests."], "caution": "Some of these results are doubtful; see the notes after them.", "structure": {"cell": {"a": 4.697, "b": 6.998, "c": 7.218, "alpha": 105.32, "beta": 103.42, "gamma": 90.5}, "sites": [["Sn", "1a", 0, 0, 0], ["Sn", "1a", 0.3491, 0.6933, 0.597], ["P", "1a", 0.5954, 0.5394, 0.0864], ["P", "1a", 0.887, 0.158, 0.5167], ["F", "1a", 0.0279, 0.9495, 0.4279], ["F", "1a", 0.0847, 0.1621, 0.7375], ["F", "1a", 0.1533, 0.2774, 0.4795], ["F", "1a", 0.3365, 0.4197, 0.1269], ["F", "1a", 0.3923, 0.5331, 0.8649], ["F", "1a", 0.4656, 0.7466, 0.1751], ["F", "1a", 0.5396, 0.9243, 0.868], ["F", "1a", 0.627, 0.0338, 0.5547], ["F", "1a", 0.6955, 0.1438, 0.2962], ["F", "1a", 0.7233, 0.3342, 0.9894], ["F", "1a", 0.7583, 0.3624, 0.6064], ["F", "1a", 0.8007, 0.5497, 0.301], ["F", "1a", 0.8573, 0.6612, 0.0399], ["F", "1a", 0.986, 0.7701, 0.7274]], "relaxed_in": "r²SCAN+rVV10", "starting_structure": "a guess, made by putting other elements into another crystal's structure, and relaxing or resizing it with learned potentials"}, "values": {"host_band_gap_eV": 6.24, "stable_charges": null, "transition_levels": [{"charges": "+1/-1", "above_valence_band_eV": 2.75, "below_conduction_band_eV": 3.49}]}, "ground_state": {"method": "r²SCAN+rVV10", "program": "our DFT code", "energy_above_hull_meV_per_atom": 0, "magnetic_order": "none"}, "notes_on_the_results": {"notes": ["VASP then ran HSE06 on three of the defect's structures and on the perfect cell, with the atoms held. Those are the states that were stable in r²SCAN or might become so, and the hybrid hasn't tested any other charge. The valence-band top is the perfect cell's highest level, moved by r²SCAN's step from its k-point to the true top, and the gap of 6.2 eV is HSE06's by our DFT code. These values leave out spin–orbit coupling, which narrows the ground state's gap by 0.05 eV.", "The study in r²SCAN has these doubts. A separate search, for the crystal's doping limits, found this defect lower, with a formation energy at the valence-band top of −1.33 eV at a charge of +2. So which charges are stable isn't settled, nor is any level or energy that this undercuts. The hybrid ran only on its structures, so a level beside a charge of +2 isn't settled here either.", "As the Fermi level rises through the gap, the defect's charge seems to go from +1 to −1. (+1/−1) lies 2.75 eV above the valence-band top and 3.49 eV below the conduction-band bottom. It takes more than one electron at once (negative U), and there the charge 0 lies 0.27 eV higher.", "Counting from the valence-band top, the study from r²SCAN+rVV10's energies, in the same gap, has (+1/−1) at 2.77 eV.", "At a charge of −1, it has 1 Sn at 1.95 Å. At a charge of +1, it has 1 Sn at 1.87 Å, and 2 Sn atoms have moved 0.9 to 1.0 Å away from it.", "At a charge of +1 at least one starting structure didn't settle, or rearranged the whole cell, and is left out.", "HSE06 often makes so wide a gap too narrow, by a few tenths of an eV or, in the widest, by over 2 eV, so levels may lie further from one edge or both than is given, and one just inside the true gap may be missed."], "on_the_method": {"known_error": "This sort of defect wasn't checked systematically, but donors' levels deeper than 0.1 eV were 0.3 eV from measured ones on average, and anion vacancies' 0.5 eV."}}, "run_times": {"this_property": ["Our DFT code, r²SCAN single point (18 atoms, 45 k-points): 16 s on 4 vCPUs (AMD EPYC).", "Our DFT code, r²SCAN single point (18 atoms, 200 k-points): 14 s on 16 vCPUs (AMD EPYC).", "Our DFT code, r²SCAN single point with band energies, 3 runs (18 atoms, 45 k-points): from 6 s (bands at 30 k-points) to 20 s (bands at 170 k-points) on 16 vCPUs, summing to 37 s.", "Our DFT code, HSE06 single point with band energies (18 atoms, 36 k-points, bands at 2 k-points): 2.1 min on 16 vCPUs (Intel Xeon).", "Our DFT code, r²SCAN single point with band energies (18 atoms, 96 k-points, bands at 4 k-points): 6 s on 16 vCPUs (AMD EPYC).", "Our DFT code, r²SCAN DFPT Γ-point phonons, permittivity and Born charges with their ground state (18 atoms, 45 k-points, further k-points of its own for the field's response): 96 s on 16 vCPUs (Intel Xeon).", "pydefect, finite-size charge corrections, 12 runs: 2 to 3 s each on 4 vCPUs, summing to 32 s.", "Its runs, timed or not, include those on the perfect crystal, and the semilocal search for the defect's structures."]}}